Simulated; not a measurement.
{"formula": "Cs4CuAuAs2", "space_group": "C2/m", "property": "effective masses", "method": {"name": "r²SCAN+rVV10 without spin–orbit coupling or phonons, as the bare bands' conductivity masses, averaged over each edge's carriers at 300 K", "program": "The DFT code and BoltzTraP2 26.3.1", "known_error": "In our tests against HSE06 with spin–orbit coupling, r²SCAN's mean masses were 8% off for the electrons of 12 semiconductors and 13% off for the holes of nine, which were mostly too light."}, "notes": ["A carrier's mass is the harmonic mean over directions.", "The distance to the next band is the least at one k-point, among the states within 0.1 eV of the edge.", "Spin–orbit coupling on its heavy atoms can change the masses markedly.", "Coordinates of k are in the reciprocal axes of the conventional cell."], "caution": "The crystal's structure or ground state is in some doubt; see the notes after the results.", "structure": {"cell": {"a": 7.751, "b": 11.065, "c": 6.418, "beta": 90.99}, "sites": [["Cs", "8j", 0.1533, 0.3305, 0.2522], ["Cu", "2a", 0, 0, 0], ["Au", "2c", 0, 0, 0.5], ["As", "4i", 0.2317, 0, 0.2338]], "relaxed_in": "r²SCAN+rVV10", "starting_structure": "a calculated one from the Open Quantum Materials Database"}, "values": {"electron_mass_mₑ": 0.41, "electron_masses_by_direction_mₑ": {"along a": 0.32, "normal to the ab plane": 0.43, "along b": 0.52}, "electron_density_of_states_mass_mₑ": 0.66, "effective_density_of_conduction_states_at_300_K_per_cm3": 1.4e+19, "conduction_bottom_at": "zone-boundary point k = (0.5, 0.5, 0)", "distance_to_the_next_conduction_band_eV": 0.88, "hole_mass_mₑ": 1.5, "hole_masses_by_direction_mₑ": {"along b": 0.88, "at 4° from c": 1.4, "at 4° from the normal to the bc plane": 4.1}, "hole_density_of_states_mass_mₑ": 1.5, "effective_density_of_valence_states_at_300_K_per_cm3": 4.4e+19, "valence_top_at": "Γ", "distance_to_the_next_valence_band_eV": 0.65}, "ground_state": {"method": "r²SCAN+rVV10", "program": "dft", "energy_above_hull_meV_per_atom": 0, "magnetic_order": "none"}, "notes_on_the_results": {"notes": ["The remaining notes are on the crystal's structure and ground state.", "At its size, the gap in r²SCAN+rVV10 is typically 20 to 40% too narrow, by our tests, and can be under half the real one."]}, "run_times": {"this_property": ["r²SCAN+rVV10 single point with band energies, 6 runs (8 atoms, 36 k-points): from 5 s (bands at 63 k-points) to 20 s (bands at 276 k-points) on 16 vCPUs, summing to 79 s.", "BoltzTraP2, band interpolation and Boltzmann transport (8 atoms, 2 bands, 747 irreducible k-points): 26 s on 4 vCPUs (AMD EPYC).", "Together these used 23 vCPU-minutes."]}}